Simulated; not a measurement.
{"material": "amorphous SiO₂/largely crystalline HfO₂ with an oxide layer of 50% Al and 50% P", "family": "dipole layers between amorphous silica and largely crystalline hafnia", "design": {"dopant": "P", "codopant": "Al", "share": 50}, "added_cations_1e14_per_cm2": {"Al": 3.63, "P": 3.63}, "method": "Learned potentials made this structure. NEP89 quenched the two films, and PET-MAD relaxed them, and then, with every mass set to 25 u, melted the middle of the stack at 5000 K, held it at 3200 K for 4.5 ps, cooled it to 1400 K in 9 ps and then to 100 K, and relaxed it. r²SCAN at 500 eV (PAW, Γ point, dipole correction) then relaxed it for up to 12 steps, towards 0.12 eV/Å. Atoms tagged 0 stayed where the potentials put them, and those tagged 2 moved as one body. The undoped stacks' and crystalline oxides' values were calculated beforehand in the DFT code, with the same PAW files. A threshold shift is the vacuum step of a blank, which is the same stack with a layer of HfO₂, less this stack's. In trials with P alone, no chain of bonds joined the silica to the hafnia in 3 of 16 cells. The shift of such a cell is that of two separate faces with the oxide between them, and not of a bonded gate stack.", "check_against_measurements": "This method missed its check: for six elements, differences between mean shifts were 0.32 V off, where 0.25 was allowed and predicting no change gives 0.44. That supports a large change's direction, and not its size. The other quantities are unchecked. Measured with Al alone, in other stacks: +40 mV for each 10¹⁴/cm² (Suarez-Segovia et al., IEEE Electron Device Letters), and +0.12 V for 0.56 nm of its oxide (Zheng et al., IEEE Transactions on Electron Devices, 2022). No measured shift was compared for P.", "limits": "There is no silicon channel, gate metal or fixed charge, and the layer was put at the interface by hand. The potentials have no explicit long-range electrostatics. PET-MAD's energies favour large dipoles more than r²SCAN's do, so it probably exaggerates differences between layers. The slab's free faces can set its gap. The melt's height is fixed by an assumed volume for each oxide, which the added thickness mostly repeats.", "note": "This is one small glass. Its step scatters from glass to glass by 0.6 to 1.2 V, depending on the layer, so only the mean of many is a prediction. A state's shares are as the DFT code divides it among the atoms, and another division would give other shares.", "zero_of_the_shifts": "The blank only adds HfO₂ to HfO₂, which should shift nothing, yet its vacuum step lies 0.26 ± 0.05 V from that of the stack with no layer, for an unknown cause. So the zero of these shifts is unsure by about that much, and those from the blank were mostly more negative than the measured ones. This layer's mean shift is negative from the blank and positive from the stack with no layer, so the calculation doesn't show which way it moves a threshold.", "threshold_shift_of_all_cells_V": {"mean": -0.025, "standard_error": 0.11, "cells": 124, "mean_from_the_stack_with_no_layer": 0.246}, "r2SCAN": {"vacuum_step_hafnia_less_silica_eV": -1.494, "slab_gap_eV": 3.811, "highest_filled_state_shares": {"O": 0.95, "Si": 0.03, "Hf": 0.0, "P": 0.0, "Al": 0.02}, "lowest_empty_state_shares": {"O": 0.4, "Si": 0.0, "Hf": 0.6, "P": 0.0, "Al": 0.0}, "threshold_shift_V": -0.361, "largest_force_left_eV_per_angstrom": 0.096, "dopants": {"Al": {"effective_coordination_number": 4.86, "oxygen_bond_angstrom": 1.842, "share_of_its_oxygens_on_Si": 0.18, "share_of_its_oxygens_on_Hf": 0.53}, "P": {"effective_coordination_number": 3.94, "oxygen_bond_angstrom": 1.536, "share_of_its_oxygens_on_Si": 0.13, "share_of_its_oxygens_on_Hf": 0.53}}, "Si_O_Si_bridges": 44, "oxygens_on_one_Si": 8, "O_O_bonds": 0}, "structure_from_the_learned_potentials": {"cell_angstrom": [10.5, 10.5, 29.0], "elements": "O O O O O O O O O O Si O O Si O Si O Si Si Si O O Si O Si Si O O O O O O O O O Si Si Si Si O O O O Si Si Si Si O O O O O O Si O Si Si Si O Si Si O O O Si O O O O O O O Hf O O Hf O O O Hf Hf O Hf O Hf Hf Hf Hf O Hf O O Hf O O O Hf Hf Hf O O O O O O O O O O O O Hf Hf O Hf Hf O O O Hf O O Hf O O O O O Hf O O O O O O Hf O O Hf O O O O Hf P P O O Al P Al O O O Al O O Al O O O O O O O O P O", "tags": "000000101001100110010111001110000001011111110011010100101011101010111111111211222211112211212122112222211112221211221211111121212122122122112222111111111111111111111111", "positions_angstrom": [[5.554, 1.892, 5.994], [6.562, 4.452, 5.485], [10.26, 9.547, 7.431], [0.335, 1.472, 8.55], [4.855, 10.169, 7.358], [3.696, 0.195, 5.017], [8.758, 5.119, 11.449], [0.95, 10.071, 5.104], [0.335, 8.176, 11.706], [6.982, 8.707, 7.459], [5.445, 3.518, 6.288], [1.285, 7.842, 14.133], [3.636, 10.252, 11.334], [2.313, 3.588, 5.921], [0.058, 5.784, 7.696], [3.217, 7.825, 8.979], [1.743, 6.025, 12.436], [0.138, 5.9, 6.082], [1.889, 1.726, 8.153], [5.674, 6.927, 12.97], [4.656, 7.613, 8.263], [1.849, 7.376, 8.262], [0.567, 7.076, 12.852], [8.047, 3.742, 9.385], [2.177, 0.62, 5.477], [10.296, 10.442, 8.759], [5.416, 3.225, 11.385], [9.854, 2.993, 13.93], [9.998, 2.723, 11.265], [8.821, 9.131, 5.4], [3.919, 3.954, 5.83], [5.776, 3.847, 7.878], [0.394, 7.495, 5.732], [2.238, 0.575, 7.086], [6.264, 9.827, 5.218], [5.175, 9.596, 11.352], [7.304, 8.705, 5.845], [2.618, 10.442, 10.078], [0.526, 6.666, 8.916], [8.395, 8.756, 11.681], [9.114, 10.05, 9.747], [6.001, 5.37, 9.874], [5.032, 8.193, 12.21], [2.327, 5.834, 10.937], [7.601, 5.665, 5.928], [6.919, 4.729, 8.682], [9.272, 2.115, 12.639], [3.198, 9.411, 9.006], [7.612, 5.646, 7.55], [3.143, 7.165, 10.459], [9.173, 5.46, 5.481], [9.106, 0.594, 12.951], [2.057, 3.175, 7.469], [10.387, 9.056, 5.888], [1.017, 10.038, 9.953], [5.102, 0.3, 5.874], [4.951, 4.689, 10.94], [5.566, 8.991, 8.224], [1.004, 5.62, 10.044], [9.603, 8.707, 10.684], [8.663, 3.629, 10.868], [7.103, 7.134, 5.391], [3.366, 4.644, 10.608], [1.957, 2.213, 5.055], [8.309, 5.741, 12.897], [1.336, 4.87, 5.571], [5.733, 9.37, 9.808], [5.054, 5.511, 12.366], [0.557, 2.297, 16.012], [9.843, 7.612, 9.47], [2.759, 1.463, 9.491], [7.823, 2.743, 12.044], [6.037, 3.309, 13.262], [10.135, 9.059, 18.493], [8.433, 7.145, 20.346], [1.348, 7.287, 22.45], [4.147, 3.21, 14.229], [7.588, 9.171, 14.366], [8.348, 5.921, 23.926], [10.098, 4.622, 23.555], [4.85, 2.038, 22.453], [4.85, 5.918, 23.922], [1.576, 9.253, 18.14], [8.331, 1.746, 20.357], [1.445, 2.645, 17.92], [6.82, 5.718, 19.748], [6.596, 9.87, 23.552], [6.601, 4.625, 23.553], [1.676, 9.415, 16.068], [5.008, 8.114, 18.686], [6.597, 8.398, 22.16], [2.911, 7.894, 18.772], [1.347, 2.036, 22.454], [1.386, 10.094, 20.054], [1.347, 8.727, 23.975], [8.346, 0.669, 23.93], [5.387, 6.166, 16.428], [9.827, 0.109, 19.859], [10.096, 9.872, 23.553], [3.099, 3.147, 22.169], [10.098, 3.148, 22.167], [8.345, 8.727, 23.972], [4.852, 3.478, 23.98], [6.616, 1.743, 14.283], [1.987, 2.414, 19.894], [4.904, 7.004, 20.412], [4.709, 5.783, 18.407], [4.845, 0.668, 23.925], [10.098, 8.398, 22.163], [3.098, 8.399, 22.163], [10.333, 3.938, 18.145], [8.348, 7.286, 22.448], [2.914, 6.024, 19.574], [6.229, 0.003, 12.132], [4.847, 7.286, 22.448], [3.099, 4.622, 23.555], [10.203, 1.503, 18.568], [1.349, 5.917, 23.924], [6.864, 7.25, 18.438], [6.546, 0.665, 19.807], [9.656, 6.425, 18.362], [5.591, 3.467, 16.178], [7.094, 1.973, 16.148], [1.121, 6.643, 20.315], [8.349, 3.479, 23.98], [1.939, 5.046, 18.145], [10.095, 5.869, 21.968], [6.985, 1.692, 18.154], [8.348, 2.035, 22.455], [7.953, 9.698, 19.476], [1.347, 3.476, 23.983], [3.09, 0.62, 21.969], [4.772, 7.95, 16.768], [3.098, 5.871, 21.969], [10.094, 0.62, 21.97], [3.155, 0.806, 19.872], [4.848, 8.726, 23.976], [6.595, 0.62, 21.969], [8.608, 3.18, 18.809], [4.891, 10.01, 19.313], [1.345, 0.667, 23.927], [6.6, 5.87, 21.965], [6.601, 3.149, 22.166], [3.096, 9.873, 23.553], [0.786, 8.342, 15.485], [10.081, 3.296, 15.449], [3.152, 2.839, 16.629], [9.714, 6.385, 13.434], [0.331, 5.557, 17.326], [4.084, 3.607, 15.71], [8.588, 8.004, 18.52], [8.288, 0.271, 16.132], [8.152, 8.334, 16.712], [8.688, 3.12, 16.178], [7.76, 9.948, 12.742], [7.232, 6.873, 12.601], [7.089, 4.398, 18.311], [9.876, 6.005, 20.133], [7.504, 4.638, 13.793], [4.884, 1.845, 20.352], [9.922, 9.055, 15.146], [2.431, 0.61, 17.987], [0.728, 7.228, 16.52], [5.559, 6.768, 14.554], [0.016, 4.739, 15.675], [8.645, 4.604, 20.229], [8.409, 9.338, 15.624], [3.792, 5.119, 15.83]]}, "structure_after_r2SCAN": {"cell_angstrom": [10.5, 10.5, 29.0], "elements": "O O O O O O O O O O Si O O Si O Si O Si Si Si O O Si O Si Si O O O O O O O O O Si Si Si Si O O O O Si Si Si Si O O O O O O Si O Si Si Si O Si Si O O O Si O O O O O O O Hf O O Hf O O O Hf Hf O Hf O Hf Hf Hf Hf O Hf O O Hf O O O Hf Hf Hf O O O O O O O O O O O O Hf Hf O Hf Hf O O O Hf O O Hf O O O O O Hf O O O O O O Hf O O Hf O O O O Hf P P O O Al P Al O O O Al O O Al O O O O O O O O P O", "tags": "000000101001100110010111001110000001011111110011010100101011101010111111111211222211112211212122112222211112221211221211111121212122122122112222111111111111111111111111", "positions_angstrom": [[5.554, 1.892, 5.994], [6.562, 4.452, 5.485], [10.26, 9.547, 7.431], [0.335, 1.472, 8.55], [4.855, 10.169, 7.358], [3.696, 0.195, 5.017], [8.859, 5.362, 11.351], [0.95, 10.071, 5.104], [0.843, 8.161, 11.674], [6.982, 8.707, 7.459], [5.445, 3.518, 6.288], [1.503, 7.971, 14.185], [3.755, 10.313, 11.343], [2.313, 3.588, 5.921], [0.058, 5.784, 7.696], [3.245, 7.782, 9.006], [1.897, 5.975, 12.532], [0.138, 5.9, 6.082], [1.889, 1.726, 8.153], [5.867, 7.074, 13.016], [4.656, 7.613, 8.263], [1.959, 7.242, 8.225], [0.828, 7.152, 12.901], [8.081, 3.807, 9.407], [2.177, 0.62, 5.477], [10.296, 10.442, 8.759], [5.537, 3.329, 11.5], [10.042, 3.366, 13.926], [10.123, 2.968, 11.267], [8.821, 9.131, 5.4], [3.919, 3.954, 5.83], [5.776, 3.847, 7.878], [0.394, 7.495, 5.732], [2.238, 0.575, 7.086], [6.264, 9.827, 5.218], [5.3, 9.635, 11.375], [7.304, 8.705, 5.845], [2.666, 10.434, 10.151], [0.622, 6.616, 8.929], [9.077, 8.995, 11.941], [9.152, 10.03, 9.752], [6.02, 5.408, 9.86], [5.08, 8.294, 12.309], [2.397, 5.813, 10.995], [7.601, 5.665, 5.928], [6.919, 4.729, 8.682], [9.428, 2.428, 12.682], [3.1, 9.37, 9.054], [7.612, 5.646, 7.55], [3.22, 7.131, 10.484], [9.173, 5.46, 5.481], [9.247, 0.924, 13.049], [2.057, 3.175, 7.469], [10.387, 9.056, 5.888], [0.975, 10.05, 10.111], [5.102, 0.3, 5.874], [5.044, 4.766, 11.0], [5.566, 8.991, 8.224], [1.1, 5.564, 10.066], [10.111, 8.885, 10.742], [8.768, 3.838, 10.863], [7.103, 7.134, 5.391], [3.463, 4.636, 10.721], [1.957, 2.213, 5.055], [8.474, 6.024, 12.804], [1.336, 4.87, 5.571], [5.731, 9.362, 9.804], [5.26, 5.646, 12.39], [0.786, 2.77, 16.004], [10.112, 7.696, 9.557], [2.726, 1.429, 9.509], [7.964, 3.02, 12.102], [6.186, 3.626, 13.333], [10.256, 9.554, 18.449], [8.61, 7.665, 20.321], [1.49, 7.808, 22.404], [4.269, 3.534, 14.3], [7.783, 9.443, 14.36], [8.49, 6.442, 23.88], [10.24, 5.143, 23.508], [4.992, 2.559, 22.407], [4.992, 6.44, 23.876], [1.691, 9.677, 18.087], [8.456, 2.289, 20.301], [1.605, 3.106, 17.932], [6.906, 6.254, 19.708], [6.738, 10.392, 23.506], [6.743, 5.146, 23.507], [1.889, 9.775, 15.975], [5.141, 8.609, 18.571], [6.738, 8.919, 22.114], [3.075, 8.338, 18.664], [1.489, 2.557, 22.408], [1.534, 10.51, 20.009], [1.489, 9.248, 23.929], [8.488, 1.19, 23.883], [5.745, 6.326, 16.534], [9.974, 0.616, 19.818], [10.238, 10.394, 23.507], [3.241, 3.669, 22.122], [10.24, 3.669, 22.12], [8.487, 9.249, 23.926], [4.993, 3.999, 23.933], [6.733, 2.01, 14.299], [2.103, 2.823, 19.911], [5.029, 7.591, 20.365], [4.938, 6.148, 18.523], [4.986, 1.19, 23.878], [10.24, 8.919, 22.117], [3.24, 8.92, 22.116], [10.481, 4.409, 18.133], [8.489, 7.807, 22.401], [3.072, 6.512, 19.572], [6.48, -0.022, 12.044], [4.989, 7.808, 22.402], [3.241, 5.143, 23.509], [10.321, 1.998, 18.526], [1.491, 6.438, 23.877], [7.017, 7.827, 18.509], [6.697, 1.183, 19.767], [9.82, 6.89, 18.354], [5.838, 3.813, 16.139], [7.344, 2.22, 16.1], [1.27, 7.155, 20.27], [8.491, 4.0, 23.933], [2.109, 5.466, 18.175], [10.237, 6.39, 21.921], [7.136, 2.241, 18.115], [8.49, 2.557, 22.408], [8.105, 10.232, 19.452], [1.489, 3.997, 23.936], [3.232, 1.141, 21.922], [5.082, 8.154, 16.708], [3.24, 6.392, 21.922], [10.236, 1.141, 21.923], [3.298, 1.23, 19.824], [4.989, 9.248, 23.93], [6.737, 1.142, 21.922], [8.703, 3.724, 18.698], [5.063, 10.531, 19.148], [1.487, 1.189, 23.881], [6.742, 6.392, 21.919], [6.743, 3.67, 22.119], [3.238, 10.395, 23.507], [1.018, 8.656, 15.459], [10.265, 3.718, 15.432], [3.404, 3.197, 16.748], [9.888, 6.593, 13.382], [0.492, 5.998, 17.338], [4.294, 3.945, 15.771], [8.758, 8.472, 18.519], [8.524, 0.548, 16.115], [8.386, 8.625, 16.687], [8.874, 3.465, 16.158], [8.055, 10.133, 12.707], [7.395, 7.175, 12.487], [7.286, 5.113, 18.056], [10.007, 6.492, 20.102], [7.7, 4.944, 13.745], [5.007, 2.318, 20.311], [10.139, 9.32, 15.079], [2.525, 1.036, 17.952], [0.951, 7.649, 16.602], [5.906, 6.835, 14.598], [0.14, 5.177, 15.67], [8.704, 5.104, 20.156], [8.638, 9.611, 15.584], [4.036, 5.453, 15.942]]}, "run_times": ["melt and quench of 2 cells with the learned potential PET-MAD, 64 runs (168 atoms): 2,604 to 7,128 s each on 4 vCPUs (AMD EPYC, Intel Xeon).", "r²SCAN relaxation, 127 runs (168 atoms): 114 to 1,436 s each on 16 vCPUs (AMD EPYC, Intel Xeon).", "HSE06 single point, 4 runs (168 atoms): 409 to 771 s each on 16 vCPUs (AMD EPYC, Intel Xeon)."]}